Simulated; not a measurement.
{"material": "amorphous Ti₆₄Nb₂₂Hf₁₄ oxide", "family": "optical oxide films and glasses", "design": {"base": "Ti", "second": "Hf", "second_percent": 14, "third": "Nb", "third_percent": 22, "fourth": null, "fourth_percent": 0}, "nominal_atomic_percent": {"Hf": 4.5, "Nb": 7.07, "O": 67.85, "Ti": 20.58}, "method": "One cell of this glass, which learned potentials quenched from the melt and DFT then relaxed. One cell's values scatter about the glass's. Springs kept the hot anions from pairing. So fast a quench leaves more disorder than a real glass has, and the composition may really crystallise or unmix. VASP then calculated the cells in r²SCAN+rVV10 at one k-point, without spin. A cell counts as relaxed if no force is over 0.15 eV/Å. A learned potential proposes how the ions follow a strain or a field, and directions in which it slides are pinned. That can leave one cell's modulus a fifth too high. The moduli are Voigt's averages, an upper bound. Neighbours are counted within 1.32 times the cation's usual distance to its three nearest anions, and their means are over the cations. The mean bond length averages each kind of bond's median. The formation energy is from the elements' crystals and molecules, whose runs had their own cutoff and k-meshes, with no correction. The electrons' responses are plain r²SCAN's. The spectrum is of independent electrons on a finer mesh, with the empty bands raised by HSE06's shift. Tauc's line is fitted where α is 30,000 to 200,000 per cm, and no gap is given where it ends well below the cells' lowest transitions. The index is at 633 nm, from ε∞ in a finite field, with that spectrum's dispersion.", "check_against_measurements": {"summary": "Against measurements on dense films and bulk glasses of oxides and oxynitrides, this method's mean error, and its root-mean-square error in a change, were: density 1% low and 5% (45 cases); Young's modulus 18% low and 21% (29 cases); index 1% high and 3% (34 cases); dielectric constant κ 3% low and 37% (76 cases); Tauc gap 13% low and 23% (31 cases, and 1 with no value). Over amorphous materials of all sorts, they were 1% high and 2% for 50 bond lengths, and 1% high and 13% for 53 coordination numbers. No formation energy or thermal conductivity was compared.", "properties": {"density": {"bar": "met", "least_change_taken_as_resolved": "12%"}, "Young's modulus": {"bar": "missed, with an error in a change of 21% (23% among films), against a bar of 11% and 64% for predicting no change", "least_change_taken_as_resolved": "26%"}, "refractive index": {"bar": "missed, with an error in a change of 4.1% among films, against a bar of 3.5% and 19% for predicting no change", "least_change_taken_as_resolved": "7%"}, "dielectric constant κ": {"bar": "missed, with an error in a change of 37% (45% among films), against a bar of 15% and 90% for predicting no change", "least_change_taken_as_resolved": "57%"}, "Tauc gap": {"bar": "missed, with an error in a change of 23%, against a bar of 9% and 39% for predicting no change", "least_change_taken_as_resolved": "26%"}, "mean bond length": {"bar": "missed, with an error in a change of 2.7% among films, against a bar of 2% and 22% for predicting no change", "least_change_taken_as_resolved": "4%"}, "mean coordination number": {"bar": "missed, with an error in a change of 13% (15% among films), against a bar of 10% and 69% for predicting no change", "least_change_taken_as_resolved": "17%"}}}, "atoms_in_the_cell": {"Hf": 4, "Nb": 8, "O": 70, "Ti": 21}, "density_g_per_cm3": 4.772, "youngs_modulus_gpa": 110.831, "mean_coordination": 5.788, "mean_bond_length_angstrom": 1.963, "formation_energy_ev_per_atom": -3.21, "static_dielectric_constant": 25.038, "refractive_index": 2.321, "tauc_gap_ev": 4.148, "bulk_modulus_gpa": 94.151, "shear_modulus_gpa": 42.503, "electronic_dielectric_constant": 5.089, "hse06_gap_between_levels_at_gamma_ev": 4.158, "failures": [], "structure_from_the_learned_potential": {"cubic_cell_side_angstrom": 10.763, "positions_angstrom": {"Hf": [[6.192, 0.661, 10.214], [0.074, 1.883, 9.163], [8.957, 0.509, 3.999], [7.468, 3.396, 4.053]], "Nb": [[3.916, 7.531, 8.873], [10.131, 8.073, 9.254], [8.92, 10.274, 0.437], [1.859, 1.409, 4.883], [5.254, 4.163, 7.314], [6.456, 4.319, 10.519], [6.794, 8.539, 3.789], [5.146, 5.463, 4.35]], "O": [[10.147, 6.203, 9.03], [9.605, 1.405, 7.495], [4.111, 0.999, 2.403], [1.758, 10.203, 0.911], [0.181, 2.107, 0.447], [3.102, 7.847, 4.78], [1.347, 5.737, 4.254], [1.04, 8.525, 8.722], [3.808, 7.501, 1.059], [8.609, 4.415, 6.851], [3.159, 7.482, 7.137], [1.425, 0.614, 6.485], [10.526, 1.625, 4.72], [1.728, 2.807, 3.218], [10.315, 6.851, 5.68], [1.502, 5.69, 7.124], [8.607, 2.246, 2.781], [9.587, 4.222, 4.635], [8.336, 7.852, 4.615], [10.663, 3.528, 7.687], [6.634, 7.728, 2.123], [8.179, 2.063, 5.402], [3.744, 1.391, 5.015], [3.034, 6.268, 9.809], [7.076, 0.222, 8.481], [3.568, 3.273, 7.52], [4.296, 4.136, 10.11], [8.108, 8.26, 9.177], [5.605, 7.254, 4.879], [7.375, 5.457, 4.283], [7.457, 10.156, 3.159], [6.12, 1.711, 3.674], [3.543, 9.984, 6.672], [7.556, 5.482, 9.374], [5.863, 2.425, 0.538], [7.871, 4.101, 1.011], [7.116, 9.745, 0.394], [3.275, 9.283, 9.195], [1.645, 0.436, 8.993], [3.963, 5.119, 5.669], [7.762, 6.768, 6.929], [9.889, 10.748, 1.996], [8.557, 10.277, 5.804], [3.934, 6.013, 2.961], [1.83, 0.021, 3.621], [1.819, 4.873, 0.796], [9.725, 10.637, 9.48], [3.601, 3.698, 1.767], [4.628, 9.145, 2.837], [1.706, 3.177, 9.08], [2.729, 1.883, 0.246], [8.192, 1.298, 0.287], [9.323, 3.335, 9.782], [4.414, 1.118, 9.259], [9.993, 8.575, 0.326], [5.597, 5.516, 0.766], [4.721, 10.21, 0.327], [6.107, 3.856, 5.693], [5.727, 4.039, 3.109], [5.644, 9.764, 5.044], [1.262, 3.31, 5.615], [5.261, 5.854, 8.064], [6.221, 3.281, 8.652], [5.583, 7.714, 9.983], [9.657, 9.001, 7.494], [10.592, 3.955, 2.093], [1.051, 8.734, 6.128], [5.561, 8.312, 7.551], [10.304, 9.656, 4.082], [1.513, 8.157, 2.618]], "Ti": [[5.39, 8.526, 0.928], [8.624, 5.967, 5.574], [1.734, 3.992, 7.303], [3.292, 7.838, 2.922], [0.821, 9.794, 2.484], [1.642, 6.967, 5.756], [0.561, 4.212, 3.862], [4.496, 8.576, 6.067], [1.987, 9.853, 7.589], [2.919, 0.003, 10.464], [6.875, 7.229, 8.46], [8.62, 10.615, 7.668], [9.909, 8.726, 5.626], [9.173, 4.708, 8.613], [3.492, 2.67, 9.456], [4.952, 2.566, 2.146], [9.276, 2.906, 1.136], [1.655, 3.154, 1.355], [4.9, 0.421, 3.948], [3.568, 5.452, 0.765], [9.767, 2.785, 6.077]]}}, "structure_relaxed_by_dft": {"cubic_cell_side_angstrom": 10.762, "positions_angstrom": {"Hf": [[6.198, 0.666, 10.21], [0.069, 1.863, 9.155], [8.965, 0.516, 3.998], [7.458, 3.387, 4.054]], "Nb": [[3.921, 7.528, 8.876], [10.137, 8.074, 9.273], [8.922, 10.273, 0.464], [1.85, 1.41, 4.898], [5.238, 4.176, 7.304], [6.427, 4.327, 10.522], [6.797, 8.539, 3.775], [5.153, 5.465, 4.337]], "O": [[10.144, 6.206, 9.035], [9.601, 1.389, 7.494], [4.095, 0.99, 2.43], [1.768, 10.193, 0.923], [0.175, 2.11, 0.438], [3.121, 7.847, 4.77], [1.358, 5.725, 4.246], [1.043, 8.53, 8.745], [3.819, 7.518, 1.055], [8.605, 4.406, 6.853], [3.159, 7.51, 7.137], [1.397, 0.601, 6.49], [10.524, 1.651, 4.72], [1.708, 2.787, 3.207], [10.32, 6.838, 5.665], [1.518, 5.693, 7.13], [8.592, 2.241, 2.78], [9.583, 4.226, 4.651], [8.334, 7.844, 4.633], [10.66, 3.519, 7.678], [6.647, 7.726, 2.112], [8.174, 2.053, 5.398], [3.733, 1.44, 5.047], [3.036, 6.274, 9.817], [7.083, 0.229, 8.483], [3.559, 3.279, 7.519], [4.279, 4.137, 10.121], [8.124, 8.288, 9.161], [5.622, 7.254, 4.878], [7.363, 5.45, 4.275], [7.504, 10.137, 3.134], [6.113, 1.696, 3.7], [3.541, 9.991, 6.636], [7.543, 5.484, 9.378], [5.839, 2.413, 0.544], [7.847, 4.08, 0.998], [7.108, 9.748, 0.394], [3.286, 9.292, 9.178], [1.654, 0.438, 8.992], [3.971, 5.145, 5.673], [7.774, 6.742, 6.942], [9.912, 0.027, 2.002], [8.559, 10.269, 5.802], [3.928, 6.008, 2.946], [1.838, 0.013, 3.637], [1.805, 4.866, 0.792], [9.733, 10.642, 9.503], [3.591, 3.697, 1.772], [4.659, 9.139, 2.827], [1.7, 3.159, 9.084], [2.731, 1.872, 0.248], [8.185, 1.304, 0.288], [9.327, 3.338, 9.772], [4.414, 1.114, 9.253], [9.987, 8.59, 0.352], [5.577, 5.537, 0.768], [4.718, 10.225, 0.329], [6.112, 3.863, 5.698], [5.719, 4.021, 3.108], [5.654, 9.764, 5.023], [1.294, 3.316, 5.61], [5.249, 5.862, 8.079], [6.194, 3.295, 8.661], [5.585, 7.727, 9.969], [9.693, 9.008, 7.494], [10.573, 3.95, 2.1], [1.061, 8.714, 6.115], [5.578, 8.307, 7.533], [10.304, 9.652, 4.08], [1.519, 8.151, 2.626]], "Ti": [[5.404, 8.553, 0.924], [8.635, 5.97, 5.552], [1.726, 3.988, 7.309], [3.3, 7.842, 2.902], [0.826, 9.795, 2.486], [1.664, 6.956, 5.745], [0.55, 4.204, 3.857], [4.51, 8.572, 6.057], [1.997, 9.833, 7.575], [2.916, 0.001, 10.454], [6.888, 7.233, 8.457], [8.62, 10.593, 7.664], [9.91, 8.724, 5.622], [9.162, 4.715, 8.61], [3.497, 2.664, 9.452], [4.928, 2.558, 2.151], [9.264, 2.899, 1.128], [1.644, 3.145, 1.349], [4.871, 0.441, 3.988], [3.558, 5.459, 0.773], [9.751, 2.776, 6.092]]}}, "run_times": ["melt and quench on the learned potential PET-MAD-S 1.6 (with VASP's single points, to correct its pressure), 6 runs (99 to 103 atoms): 9,318 to 10,153 s each on 4 vCPUs (AMD EPYC).", "r²SCAN+rVV10 relaxation in VASP, 6 runs (99 to 103 atoms): 413 to 1,460 s each on 16 vCPUs (AMD EPYC, Intel Xeon).", "r²SCAN response to a field in VASP, 4 runs (99 to 103 atoms): 1,670 to 3,171 s each on 16 vCPUs (AMD EPYC, Intel Xeon).", "r²SCAN response to a field in VASP (again, by damped steps, as the Born charges had missed their sum rule) (103 atoms): 3,724 s on 16 vCPUs (Intel Xeon).", "r²SCAN+rVV10 force constants in VASP, 4 runs (99 to 103 atoms): 898 to 1,742 s each on 16 vCPUs (AMD EPYC).", "r²SCAN+rVV10 elastic constants in VASP, 6 runs (99 to 103 atoms): 1,043 to 2,663 s each on 16 vCPUs (AMD EPYC, Intel Xeon).", "HSE06 levels in VASP, 4 runs (99 to 103 atoms): 226 to 417 s each on 16 vCPUs (AMD EPYC, Intel Xeon).", "r²SCAN optical spectrum in VASP, 4 runs (99 to 103 atoms): 618 to 1,084 s each on 16 vCPUs (AMD EPYC, Intel Xeon)."]}